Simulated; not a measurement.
{"formula": "VSbO2Br", "space_group": "P2_1/m", "property": "refractive index and optical absorption", "method": {"name": "r²SCAN+U by independent particles, moved to HSE06's gap, without excitons, local fields, phonons or spin–orbit coupling", "program": "dft", "known_error": "We have no test on magnets, and in our tests on 54 other crystals with direct gaps over 1.2 eV, it missed the refractive index measured below the gap by 3% on average."}, "notes": ["In a magnet one shift for all transitions is crude, and those within an ion's own shell, which colour many such crystals, are missing. If p, d or f levels of Sb form a band edge, spin–orbit coupling mixes them, which can brighten a weak or forbidden transition, though not one that parity forbids, and can shrink the spread between polarisations.", "The onsets share the error of HSE06's gap. In our tests on seven magnetic oxides of Ti or V, HSE06's gap was 0.9 to 2.2 eV wider than the measured one.", "The remaining notes are on the crystal's structure and ground state.", "In our tests on oxides, the gap in r²SCAN with a U missed measured ones by 0.5 eV on average, and was about as often too wide as too narrow.", "r²SCAN+U can choose the wrong magnetic order, or give one to a crystal that really has none."], "values": {"refractive_index_at_long_wavelengths": 2.14, "electronic_permittivity": 4.57, "refractive_index_at_589_nm": 2.22, "refractive_index_at_589_nm_by_polarisation": {"at 27° from a": 2.15, "along b": 2.22, "at 10° from c": 2.28}, "birefringence_at_long_wavelengths": 0.116, "birefringence_at_589_nm": 0.126, "abbe_number": 18, "onset_of_direct_absorption_at_1_per_μm_eV": 3.22, "onset_above_band_gap_eV": 0.23, "onset_of_direct_absorption_at_10_per_μm_eV": 3.59, "direct_absorption_at_589_nm_per_μm": 0, "efficiency_of_an_ideal_solar_cell_0.5_μm_thick_by_direct_absorption_percent": 2.7}, "structure": {"cell": {"a": 6.276, "b": 3.657, "c": 8.122, "beta": 106.79}, "sites": [["V", "2e", 0.1912, 0.25, 0.4747], ["Sb", "2e", 0.1551, 0.25, 0.8933], ["O", "2e", 0.982, 0.25, 0.6398], ["O", "2e", 1.0006, 0.25, 0.1015], ["Br", "2e", 0.5362, 0.25, 0.3235]], "relaxed_in": "r²SCAN+U (U = 1 eV on V)", "starting_structure": "a calculated one from the Open Quantum Materials Database"}, "ground_state": {"method": "r²SCAN+U", "program": "dft", "energy_above_hull_meV_per_atom": 196, "magnetic_order": "antiferromagnetic"}, "notes_on_the_results": {"notes": ["Every transition is moved up by 0.70 eV, which makes the least direct gap 3.01 eV, as in HSE06. The band gap in HSE06 is 2.99 eV, and without phonons nothing is absorbed between the two.", "The transition across r²SCAN+U's least direct gap is forbidden or nearly so: its Kane energy 2|p|²/m is under 0.01 eV. The first transition at that point whose mean Kane energy is 1 eV or more lies 1.55 eV higher.", "Some polarisation reaches 1 per μm at 3.20 eV, and at 3.28 eV all of them do, a spread of 0.08 eV. The first polarisation lies at 32° from c and the last along b, 90° apart.", "Up to 10 eV, the mean ε₂, smoothed by 0.1 eV, has peaks of 1.3 at 3.6 eV, 5.1 at 5.7 eV and 6.6 at 6.8 eV.", "Sunlight (AM1.5G) offers 1.9 mA/cm² above the band gap of 2.99 eV, of which a film 500 nm thick on a mirror, with no reflection at its front, absorbs 1.1. With only the radiative loss of a perfect absorber with that gap, a film's efficiency would be 2.7%."]}, "run_times": {"this_property": ["HSE06 single point with band energies (20 atoms, 30 k-points, bands at 8 k-points, spin-polarised): 80 s on 16 vCPUs (Intel Xeon).", "r²SCAN+U single point with independent-particle optics (20 atoms, 120 k-points, 60-point k-mesh for the optics, 185 bands, k·p interpolation between the k-points, spin-polarised): 37 s on 16 vCPUs (AMD EPYC).", "r²SCAN+U single point with independent-particle optics (20 atoms, 120 k-points, 1 k-point for the optics, 51 empty bands, spin-polarised): 31 s on 16 vCPUs (Intel Xeon).", "Together these used 39 vCPU-minutes."]}}